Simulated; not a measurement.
{"series": "As in place of the Si on the dangling bonds in a stack of HfO₂/SiO₂ on Si₀.₇₅Ge₀.₂₅(001)", "what_changes": "the site", "about": "These values are gathered from the members' own records, and the series may have further members that aren't given here. A pair of members is compared in the methods that have both. The methods disagree on it if two put it in opposite orders, each by more than any stated margin, and it's otherwise too close to tell if one is within that margin. Signs are counted likewise. A percentage is null where the mean size is within the margin. Agreement between methods doesn't show that they're right.", "quantities": [{"quantity": "the energy that passivation takes up, in eV, with atoms exchanged with their elements and the Fermi level at mid-gap in Si₀.₇₅Ge₀.₂₅", "methods_and_checks": ["Plane-wave PAW DFT, with waves that fade out about a cutoff of 510 eV and end at 561, the one k-point (¼, ¼, ¼) and 0.01 eV of Gaussian smearing. The meta-GGA r²SCAN and the screened hybrid HSE06 each relaxed all the atoms, at a fixed lattice. The learned potential PET-MAD proposed the forms. Each defect is in its lowest held charge, and a group such as OH is whole unless a note says otherwise. A layer's band edges are calculated apart, in the same functional on a k-mesh, and lined up by the potential at its inner atoms. They are the bulk material's, and lack a thin layer's confinement, though a monolayer's are those of the lone sheet. A crystal's have r²SCAN's shift from spin–orbit coupling, which nothing else has, and a glass's lie in the tails of its bands. Against 10 measured activation energies of H₂'s reaction with dangling bonds and of the H's loss, with zero-point terms, HSE06 was 0.35 eV off on average (16% of their size). That missed our marks, but beat predicting no change between like cases. The others' mean misses were: HISS 0.36 eV (17%), r²SCAN 0.39 eV (18%). At the Si and Ge of a channel, its barriers counted from H₂ in the gas were on average 0.33 eV too low (21%), and its energies to free an H atom 0.48 eV too high (18%). Some of the measured barriers count from H₂ dissolved in the oxide, which could move that first error by 0.1 eV (6%) either way. Those are all in Si, SiGe, SiC or SiO₂, and no other material's, passivant's or step's energy was checked. r²SCAN's anharmonic X–H stretches were on average 2.6% from 12 measured ones, some of them on free surfaces. That failed our check, as it did no better between like cases than predicting no change. Against 10 measured levels of dangling bonds at Si and SiC under SiO₂, HSE06 was 0.58 eV off on average (28% of the gap). That failed our check, as it did no better between like cases than predicting no change. On Si its +1/0 levels were on average 0.31 eV too low (28%), and its 0/−1 levels 0.13 eV too high (12%). On SiC those of a C adatom over a second-layer C, which may not be the measured centre, were 2.01 eV too high (62%). Against 46 measured levels of main-group defects in bulk crystals, placed in the middle of such stacks' channels, HSE06 gave a value for 43, and was 0.13 eV off on average (7% of the gap). That missed our marks, but beat predicting no change between like cases. Against 24 measured levels of transition metals placed likewise, HSE06 was 0.18 eV off on average (13% of the gap). That passed our check. Against 9 measured levels in insulators, which are less surely assigned, HSE06 gave a value for 7, and was 0.54 eV off on average (8% of the insulator's calculated gap), mostly too low. That missed our marks, but beat predicting no change between like cases. Against 36 measured valence offsets at insulators, HSE06 was 0.73 eV off on average (36% of their size), mostly too low. That missed our marks, but beat predicting no change between like cases. HSE06's isotropic hyperfine couplings were a median of 22% from 9 measured ones. That missed our marks, but beat predicting no change between like cases. For HfO₂/SiO₂ on Si₀.₇₅Ge₀.₂₅(001), the HSE06 barrier for holes from amorphous HfO₂ into amorphous SiO₂, as a mean over its interfaces, is 0.54 eV (53%) under the median of 2 laboratories' measurements. "], "members": [{"member": "a dangling bond on Si, backed by one Ge, one O and one Si, at H102, 0.6 Å into the Si₀.₇₅Ge₀.₂₅ from interface 1, the upper (001) face of Si₀.₇₅Ge₀.₂₅ under SiO₂", "HSE06": -0.03, "HISS": -0.03, "r²SCAN": 0.03}, {"member": "a dangling bond on Si, backed by two Ge and one O, at H114, 0.4 Å into the Si₀.₇₅Ge₀.₂₅ from interface 4, the lower (001) face of Si₀.₇₅Ge₀.₂₅ under SiO₂", "HSE06": -0.17, "HISS": -0.12, "r²SCAN": -0.08}, {"member": "a dangling bond on Si, backed by two Ge and one Si, at H116, 0.6 Å into the Si₀.₇₅Ge₀.₂₅ from interface 4, the lower (001) face of Si₀.₇₅Ge₀.₂₅ under SiO₂", "HSE06": -1.52, "HISS": -1.58, "r²SCAN": -1.46}], "agreement": {"margin": 0.05, "all methods": {"on_each_member's_sign": {"agree": 2, "disagree": 0, "too_close_to_tell": 1}, "on_each_pair's_order": {"agree": 3, "disagree": 0}}, "HISS against HSE06": {"on_each_member's_sign": {"agree": 2, "disagree": 0, "too_close_to_tell": 1}, "on_each_pair's_order": {"agree": 3, "disagree": 0}, "mean_difference": -0.00333, "mean_absolute_difference_as_percent_of_the_mean_size": 6.4, "mean_absolute_difference_in_changes_between_members_as_percent_of_their_mean_size": 7.4}, "r²SCAN against HSE06": {"on_each_member's_sign": {"agree": 2, "disagree": 0, "too_close_to_tell": 1}, "on_each_pair's_order": {"agree": 3, "disagree": 0}, "mean_difference": 0.07, "mean_absolute_difference_as_percent_of_the_mean_size": 12.2, "mean_absolute_difference_in_changes_between_members_as_percent_of_their_mean_size": 2.0}}}]}